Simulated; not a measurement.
{"formula": "Sc4InN2S", "space_group": "P-6m2", "property": "relaxed structure and formation energy", "method": {"name": "r²SCAN", "program": "dft", "known_error": "On compounds other than oxides and halides in our tests, it missed measured formation enthalpies by 0.06 eV per atom and volumes by 1.6% on average. Its competing phases and elements may have used any of our builds. Put on one zero, their energies agreed within 0.13 meV per atom in nine of ten, but about one magnetic run in fifty ended in another state."}, "notes": ["A learned potential took the relaxation's first steps, and DFT finished it. No distortion of lower symmetry was looked for, except any that an order of spins or orbitals brings, so the crystal may be unstable against one.", "The hull is built from a list of measured and predicted phases of these elements, in the same method. Most of those were relaxed by a learned potential and then loosely by DFT, which in a few left the potential's cell as it was.", "In our tests the cohesive energies of 22 transition metals missed by 0.4 eV per atom on average, and a compound carries its elements' errors in proportion.", "The states at the Fermi level are averaged over about 0.1 eV.", "A label such as Sc1 counts that element's sites, in the structure's order.", "Our list of phases has no other structure of this formula, so none was compared."], "structure": {"cell": {"a": 3.317, "c": 13.254}, "sites": [["Sc", "2g", 0, 0, 0.3672], ["Sc", "2h", "1/3", "2/3", 0.1872], ["In", "1a", 0, 0, 0], ["N", "2i", "2/3", "1/3", 0.2774], ["S", "1d", "1/3", "2/3", 0.5]], "relaxed_in": "r²SCAN", "before_relaxation": {"source": "a calculated one from the Open Quantum Materials Database", "space_group": "P-6m2", "cell": {"a": 3.314, "c": 13.285}, "sites": [["Sc", "2g", 0, 0, 0.3675], ["Sc", "2h", "1/3", "2/3", 0.1871], ["In", "1a", 0, 0, 0], ["N", "2i", "2/3", "1/3", 0.2766], ["S", "1d", "1/3", "2/3", 0.5]]}}, "values": {"formation_energy_eV_per_atom": -1.723, "energy_above_hull_meV_per_atom": 40, "cohesive_energy_eV_per_atom": 5.6, "band_gap_eV": 0.0, "states_at_fermi_level_per_eV_per_atom": 0.45, "unenhanced_sommerfeld_coefficient_mJ_per_K2_per_mol_of_atoms": 1.07, "density_g_per_cm3": 4.66, "volume_Å3_per_atom": 15.79, "magnetic_order": "none", "dimensions_of_bonding": 3, "is_polar": false, "nearest_neighbours_Å": {"Sc–N": 2.25, "Sc–S": 2.6, "Sc–In": 3.13}, "neighbours": {"Sc1": "3 N at 2.25 Å, 3 S at 2.60 Å and 10 Sc (3 at 3.06, 6 at 3.32 and 1 at 3.52 Å) [ScN₃S₃ octahedron, angles 79 to 95°]", "Sc2": "3 N at 2.26 Å, 9 Sc (3 at 3.06 and 6 at 3.32 Å) and 3 In at 3.13 Å", "In": "6 Sc at 3.13 Å and 6 In at 3.32 Å [anticuboctahedron]", "N": "6 Sc (3 at 2.25 and 3 at 2.26 Å)", "S": "6 Sc at 2.60 Å"}, "lowest_mixture_of_other_formulas": [{"formula": "ScN", "space_group": "Fm-3m", "share_of_atoms": 0.417, "formation_energy_eV_per_atom": -2.18, "structure_is_from": "the Materials Project"}, {"formula": "ScS", "space_group": "P6_3/mmc", "share_of_atoms": 0.25, "formation_energy_eV_per_atom": -2.123, "structure_is_by_analogy": true}, {"formula": "Sc3InN", "space_group": "Pm-3m", "share_of_atoms": 0.208, "formation_energy_eV_per_atom": -1.271, "structure_is_from": "the Materials Project"}, {"formula": "ScIn2", "space_group": "Cmmm", "share_of_atoms": 0.125, "formation_energy_eV_per_atom": -0.467, "structure_is_from": "the Materials Project"}], "energy_above_that_mixture_meV_per_atom": 40}, "notes_on_the_results": {"notes": ["Through its 3 N and 3 S, Sc1 shares a face with 1 Sc, edges with 9 Sc, and corners with 9 Sc (Sc–N/S–Sc 137 to 180°). Through its 3 N, Sc2 shares edges with 3 Sc, and corners with 9 Sc (Sc–N–Sc 95 to 180°). That count leaves out In.", "The formation energy is relative to hcp Sc (ferromagnetic in r²SCAN, unlike the real metal; the moments lower that metal by about 40 meV per Sc atom), tetragonal In, N₂ molecules and orthorhombic S₈.", "No lower state came from starting with parallel spins."]}, "run_times": {"relaxation_and_ground_state": ["The learned potential PET-MAD, first guess at the structure, which DFT may not use (8 atoms): 17 s on 4 vCPUs (AMD EPYC).", "r²SCAN single point, 5 runs (8 atoms): from 7 s (363 k-points, light settings) to 15 s (900 k-points) on 4 vCPUs (AMD EPYC), summing to 58 s.", "r²SCAN relaxation (8 atoms, 363 k-points, 5 steps): 14 s on 4 vCPUs (AMD EPYC).", "r²SCAN relaxation (8 atoms, 900 k-points, 4 steps): 11 s on 16 vCPUs (AMD EPYC).", "r²SCAN single point with band energies (8 atoms, 432 k-points, bands at 150 k-points): 22 s on 4 vCPUs (AMD EPYC).", "Together these used 10 vCPU-minutes."]}}